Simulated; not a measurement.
{"formula": "BiFeO3", "space_group": "Pm", "property": "phonon spectrum", "method": {"name": "harmonic phonons by finite displacements in r²SCAN+U", "program": "Our DFT code for the forces and phonopy 4.13 for the interpolation, with our own scripts for the force constants and sums", "known_error": "In our tests of r²SCAN, 11 of 136 crystals with a measured structure had an imaginary mode, and in 7 crystals whose lowest mode was at 20i to 73i cm⁻¹, VASP's lay within 9 cm⁻¹ of it."}, "notes": ["The force constants are from frozen waves at 8 distinct wavevectors, on a superlattice that is at least 7 Å across.", "The LO–TO splitting is from Born charges and ε∞ found by perturbation theory in our DFT code with PBEsol+U, on the crystal as relaxed in PBEsol+U, with a U of 3.5 eV on Fe, so the longitudinal modes and the highest frequency are less sure than the rest.", "The optical frequencies at Γ are without the shift of the longitudinal modes.", "The zone's boundary is listed only where a wave doubles the cell.", "The dispersion's lines are in the reciprocal axes of the conventional cell, and run from Γ up to the wave that doubles the primitive cell. A point with * is interpolated, which is least sure for the lowest branches, and can make a real mode imaginary. At ζ = 0 the longitudinal modes have their shift for that direction. On a superlattice under 10 Å across, a low mode with * can be off by half or more, as one was in our test of HfVGe.", "A negative frequency is an imaginary one.", "Wavevectors q are in the reciprocal axes of the conventional cell.", "The vibrations are calculated without spin–orbit coupling, which can shift them with such heavy atoms.", "The remaining notes are on the crystal's structure and ground state.", "In our tests on oxides, the gap in r²SCAN with a U missed measured ones by 0.5 eV on average, and was about as often too wide as too narrow.", "With spin–orbit coupling a gap in r²SCAN+U is usually too narrow, so it needn't be nearer the real one than the gap without.", "r²SCAN+U can choose the wrong magnetic order, or give one to a crystal that really has none."], "caution": "Some of these results are doubtful; see the notes after them.", "values": {"has_imaginary_modes": true, "most_imaginary_frequency_cm-1": -65, "most_imaginary_at": "q = (0, 1/2, 1/2)", "highest_frequency_cm-1": 697, "optical_frequencies_at_gamma_cm-1": [35, 140, 218, 232, 236, 286, 346, 372, 426, 562, 595, 626], "highest_longitudinal_frequency_at_gamma_cm-1": 680, "frequencies_at_zone_boundary_cm-1": {"q = (0, 1/2, 1/2)": [-65, 68, 104, 107, 171, 201, 245, 315, 348, 382, 433, 479, 523, 557, 662], "q = (0, 1/2, 0)": [-22, 88, 124, 169, 183, 203, 249, 276, 355, 364, 455, 487, 522, 593, 627], "q = (1/2, 1/2, 1/2)": [-19, 86, 107, 121, 187, 225, 228, 291, 317, 324, 342, 403, 539, 578, 694], "q = (0, 0, 1/2)": [-15, 50, 102, 125, 158, 183, 183, 247, 286, 357, 387, 497, 578, 595, 697], "q = (1/2, 1/2, 0)": [16, 97, 107, 138, 172, 195, 238, 287, 334, 338, 351, 404, 547, 590, 681], "q = (1/2, 0, 0)": [34, 64, 116, 151, 200, 232, 243, 284, 353, 364, 380, 505, 580, 583, 620], "q = (1/2, 0, 1/2)": [35, 65, 101, 142, 189, 205, 221, 279, 342, 381, 414, 492, 541, 580, 658]}, "dispersion_cm-1": {"(ζ, 0, 0)": {"ζ = 0": [0, 0, 0, 35, 162, 218, 236, 252, 334, 346, 396, 497, 592, 595, 629], "ζ = 1/8*": [21, 21, 52, 65, 175, 215, 237, 256, 333, 350, 394, 499, 591, 593, 628], "ζ = 1/4*": [28, 41, 89, 110, 201, 213, 239, 264, 335, 361, 387, 502, 587, 588, 624], "ζ = 3/8*": [32, 57, 110, 141, 202, 228, 242, 276, 343, 374, 375, 504, 583, 584, 621], "ζ = 1/2": [34, 64, 116, 151, 200, 232, 243, 284, 353, 364, 380, 505, 580, 583, 620]}, "(0, ζ, 0)": {"ζ = 0": [0, 0, 0, 140, 156, 218, 232, 280, 286, 372, 426, 452, 562, 626, 634], "ζ = 1/8*": [20, 33, 63, 142, 176, 214, 237, 265, 299, 373, 428, 455, 558, 620, 634], "ζ = 1/4*": [42, 54, 105, 150, 198, 223, 242, 247, 317, 374, 435, 465, 547, 608, 633], "ζ = 3/8*": [26, 76, 124, 161, 187, 217, 247, 263, 339, 372, 447, 479, 532, 598, 629], "ζ = 1/2": [-22, 88, 124, 169, 183, 203, 249, 276, 355, 364, 455, 487, 522, 593, 627]}, "(0, 0, ζ)": {"ζ = 0": [0, 0, 0, 35, 151, 221, 236, 249, 286, 346, 388, 489, 578, 595, 680], "ζ = 1/8*": [-12, 19, 37, 52, 151, 216, 230, 249, 286, 348, 388, 490, 578, 595, 683], "ζ = 1/4*": [-14, 36, 69, 82, 153, 203, 215, 249, 286, 352, 387, 493, 578, 595, 689], "ζ = 1/3*": [-15, 44, 86, 102, 155, 194, 202, 248, 286, 354, 387, 495, 578, 595, 693], "ζ = 3/8*": [-15, 47, 93, 111, 156, 190, 195, 247, 286, 355, 387, 496, 578, 595, 694], "ζ = 1/2": [-15, 50, 102, 125, 158, 183, 183, 247, 286, 357, 387, 497, 578, 595, 697]}}, "density_of_states": {"bin_width_cm-1": 40, "percent_of_modes": [3, 8, 8, 4, 9, 10, 8, 6, 8, 5, 3, 3, 5, 5, 6, 2, 5, 1], "percent_imaginary": 0.8}, "mean_frequency_cm-1": null, "zero_point_energy_meV_per_atom": null, "vibrational_entropy_J_per_K_mol_atoms": null, "isochoric_heat_capacity_J_per_K_mol_atoms": null}, "measured": ["Measured on BiFeO3 (rhombohedral R3c): highest zone-centre phonon 525 cm⁻¹ (bulk sample, E mode, Raman spectroscopy).", "Measured on BiFeO3 (R3c): highest zone-centre phonon 598.84 cm⁻¹ (E mode, highest Raman-active mode)."], "structure": {"cell": {"a": 3.835, "b": 3.688, "c": 4.805, "beta": 93.86}, "sites": [["Bi", "1a", 0, 0, 0], ["Fe", "1b", 0.4257, 0.5, 0.5738], ["O", "1a", 0.4217, 0, 0.7187], ["O", "1b", 0.3695, 0.5, 0.1885], ["O", "1b", 0.9283, 0.5, 0.7025]], "relaxed_in": "r²SCAN+U (U = 2.5 eV on Fe)", "starting_structure": "a calculated one from the Alexandria database"}, "ground_state": {"method": "r²SCAN+U", "program": "our DFT code", "energy_above_hull_meV_per_atom": 9, "magnetic_order": "antiferromagnetic"}, "notes_on_the_results": {"notes": ["There are imaginary modes at 4 of the 8 wavevectors that were calculated. The lowest calculated mode is 65i cm⁻¹ at q = (0, 1/2, 1/2). It has 54% of its kinetic energy on O and 44% on Bi. O moves furthest. So the crystal would distort at 0 K, unless zero-point motion prevents it. Heat can make such a structure stable, which harmonic phonons can't show.", "The sums over the modes don't count as values, since they need every mode to be real. With every imaginary mode, which is 0.8% of all, taken as a real one of the same size, the sums over the zone give a mean frequency of 306 cm⁻¹, a zero-point energy of 57.0 meV per atom, and at 298 K an entropy of 24.5 and a heat capacity of 20.2 J/(K·mol of atoms).", "The forces are those of its calculated antiferromagnetic order at 0 K.", "The remaining notes are on the crystal's structure and ground state.", "Another structure of this formula, a measured one (COD 2102909) in space group R3c, lies 5 meV per atom below the crystal."]}, "run_times": {"this_property": ["Our DFT code, r²SCAN+U single point (10 atoms, 192 k-points, spin-polarised): 24 s on 4 vCPUs (AMD EPYC).", "Our DFT code, r²SCAN+U single point, 82 runs (spin-polarised): from 9 s (10 atoms, 192 k-points) to 27 s (20 atoms, 96 k-points) on 16 vCPUs, summing to 23 min.", "Our DFT code, PBEsol+U single point, 2 runs (10 atoms, spin-polarised): 10 s (75 k-points) and 25 s (288 k-points) on 4 vCPUs (AMD EPYC).", "Our DFT code, PBEsol+U relaxation (10 atoms, 75 k-points, spin-polarised, 7 steps): 14 s on 4 vCPUs (AMD EPYC).", "Our DFT code, PBEsol+U single point with band energies (10 atoms, 288 k-points, bands at 114 k-points, spin-polarised): 15 s on 16 vCPUs (AMD EPYC).", "Our DFT code, PBEsol+U single point with band energies (10 atoms, 288 k-points, bands at 25 k-points, spin-polarised): 25 s on 4 vCPUs (AMD EPYC).", "Our DFT code, PBEsol+U DFPT permittivity and Born charges with their ground state (10 atoms, 108 k-points, further k-points of its own for the field's response, spin-polarised): 27 s on 16 vCPUs (AMD EPYC).", "phonopy, phonon spectrum and thermal properties from given force constants (5 atoms): 2 s on 4 vCPUs (AMD EPYC).", "phonopy, phonon density of states from given force constants (5 atoms): 2 s on 4 vCPUs (AMD EPYC).", "phonopy, phonon dispersion from given force constants (5 atoms): 1 s on 4 vCPUs (AMD EPYC).", "Together these used 6.4 vCPU-hours."]}}